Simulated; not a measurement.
{"formula": "Co2Ni2Ir", "space_group": "C2/m", "property": "plasma frequency and Fermi velocity", "method": {"name": "r²SCAN", "program": "The DFT code and BoltzTraP2 26.3.1", "known_error": "In our tests on 28 metals, its plasma frequencies missed the measured ones by 13% in the median and were mostly too high, most of all in the magnets Fe and FeSn, at 1.7 and 2.6 times the measured."}, "notes": ["BoltzTraP2 interpolated the bands from 8222 irreducible k-points. The sums over the Fermi surface are at 300 K, without spin–orbit coupling. The plasma frequency is Drude's, unscreened. All electrons are taken to have one mean free path λ, which isn't calculated. Correlations that make electrons heavier are left out.", "These are the figures of the magnetic order that is given, and can change much with that order.", "The remaining notes are on the crystal's structure and ground state.", "r²SCAN puts the magnetic metals Cr, Fe and Co too low in energy beside many of their compounds, so one that has been made can seem unstable, most of all where that element is among its competing phases.", "The magnetic orders were compared without spin–orbit coupling, which is strong on Ir, and can change which is lowest.", "r²SCAN can give a metal moments that are too large, or that the real one lacks, and can choose the wrong order."], "structure": {"cell": {"a": 7.942, "b": 3.629, "c": 5.6, "beta": 134.39}, "sites": [["Co", "4i", 0.4017, 0, 0.2078], ["Ni", "4i", 0.1983, 0, 0.6004], ["Ir", "2a", 0, 0, 0]], "relaxed_in": "r²SCAN", "starting_structure": "a calculated one from the Alexandria database"}, "values": {"plasma_frequency_eV": 5.05, "rms_fermi_velocity_1e5_m_per_s": 3.76, "resistivity_times_mean_free_path_1e-16_ohm_m2": 8.88, "lowest_plasma_frequency_eV": 4.87, "highest_plasma_frequency_eV": 5.14, "resistivity_times_mean_free_path_along_best_axis_1e-16_ohm_m2": 7.83, "resistivity_times_mean_free_path_along_worst_axis_1e-16_ohm_m2": 10.2, "spin_polarisation_of_current_percent": 29}, "ground_state": {"method": "r²SCAN", "program": "dft", "energy_above_hull_meV_per_atom": 37, "magnetic_order": "ferromagnetic"}, "notes_on_the_results": {"notes": ["The plasma frequency is 4.87 eV at 20° from c and 5.14 across that direction, with a root mean square of 5.05.", "The resistivity times λ is 7.83 × 10⁻¹⁶ Ω m² along b, 8.89 at 8° from the normal to the bc plane and 10.2 at 8° from c, with a harmonic mean of 8.88.", "The mean plasma frequency is 4.06 eV for the majority spin and 3.01 eV for the minority spin, which add in squares. In these sums the two spins have 0.17 and 0.62 states per eV and atom, with root-mean-square velocities of 6.44 and 2.53 × 10⁵ m/s. With one relaxation time, the current's spin polarisation is 29%, in favour of the majority spin."]}, "run_times": {"this_property": ["r²SCAN single point with band energies, 22 runs (5 atoms, 1,620 k-points, spin-polarised): from 17 s (bands at 685 k-points) to 25 s (bands at 671 k-points) on 16 vCPUs (AMD EPYC), summing to 7.6 min.", "BoltzTraP2, band interpolation and Boltzmann transport, 3 runs (5 atoms, 12 bands): from 29 s (352 irreducible k-points) to 93 s (2,684 irreducible k-points) on 4 vCPUs (AMD EPYC), summing to 2.5 min.", "BoltzTraP2, band interpolation and Boltzmann transport (5 atoms, 12 bands, 8,222 irreducible k-points): 3.3 min on 32 vCPUs (AMD EPYC).", "Together these used 4.0 vCPU-hours."]}}